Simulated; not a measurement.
{"formula": "In2SeS2", "space_group": "I4_1md", "property": "surface energy and band edges", "of": {"face": "(1 0 1)", "terminations": ["Se, with S at 0.69 Å beneath it as cut", "In, with 3 S at 1.62 Å beneath it as cut"]}, "method": {"name": "r²SCAN+rVV10 on a slab", "program": "dft"}, "notes": ["The cut breaks 2.0 In–S (2.47 Å) and 2.0 In–Se (2.53 Å) bonds per nm², for the two new faces together.", "The slab's two sides differ, so its energy and stress are their means, and any pair of numbers is in the order of the terminations.", "The slab is bare and stoichiometric. A learned potential (PET-OMat) chose its cut.", "The remaining notes are on the crystal's structure and ground state.", "The gap in r²SCAN+rVV10 is typically 20 to 30% too narrow, by our tests."], "caution": "Some of these results are doubtful; see the notes after them.", "values": {"mean_surface_energy_J_per_m2": null, "ionisation_energy_eV": null, "electron_affinity_eV": null}, "structure": {"cell": {"a": 7.324, "c": 11.245}, "sites": [["In", "8b", 0, 0.234, 0], ["Se", "4a", 0, 0, 0.6066], ["S", "8b", 0, 0.2499, 0.2194]], "relaxed_in": "r²SCAN+rVV10", "starting_structure": "a calculated one, made by putting other elements into a structure from the Materials Project or the Crystallography Open Database and relaxing it with the learned potential PET-OMat", "slab": {"atoms": 40, "thickness_A": 24.5, "surface_cell": {"a": 7.32, "b": 7.64, "gamma": 118.6}}}, "ground_state": {"method": "r²SCAN+rVV10", "program": "dft", "energy_above_hull_meV_per_atom": 70, "magnetic_order": "none"}, "notes_on_the_results": {"notes": ["As cut, the slab has an electric field inside, from a polar cut or from charge that passes between its sides, and it wasn't relaxed. Another termination of this face needn't have one. Such a field tilts a slab's levels, and makes its energy depend on its thickness. So its figures are unreliable, and none is given as a value."], "on_the_method": {"known_error": "None applies, since it gives no value."}}, "run_times": {"this_property": ["The learned potential PET-OMat, first guess at the structure, which DFT may not use (10 atoms): 14 s on 4 vCPUs (AMD EPYC).", "The learned potential PET-OMat, screening and relaxations of candidate slabs, 4 runs (at most 128 atoms): from 68 s (1 face) to 4.5 min (12 faces) on 16 vCPUs, summing to 9.5 min.", "r²SCAN+rVV10 relaxation in a fixed cell, 7 runs (cell with vacuum): from 50 s (30 atoms, 6 k-points, 7 steps) to 7.7 min (80 atoms, 15 k-points, 8 steps) on 16 vCPUs (AMD EPYC), summing to 19 min.", "r²SCAN+rVV10 single point, 17 runs: from 24 s (40 atoms, 9 k-points, cell with vacuum) to 12 min (100 atoms, 24 k-points, cell with vacuum) on 16 vCPUs (AMD EPYC), summing to 45 min.", "r²SCAN+rVV10 single point, 9 runs: from 14 s (10 atoms, 45 k-points) to 68 s (30 atoms, 6 k-points, cell with vacuum) on 4 vCPUs (AMD EPYC), summing to 4.7 min.", "r²SCAN+rVV10 single point (80 atoms, 40 k-points, cell with vacuum): 8.1 min on 32 vCPUs (AMD EPYC).", "r²SCAN+rVV10 single point with band energies, 3 runs (cell with vacuum): from 67 s (40 atoms, 9 k-points, bands at 20 k-points) to 12 min (80 atoms, 40 k-points, bands at 17 k-points) on 16 vCPUs (AMD EPYC), summing to 14 min.", "r²SCAN+rVV10 single point with band energies, 2 runs (10 atoms, bands at 1 k-point): 10 s (3×3×3 k-mesh) and 12 s (32 k-points) on 4 vCPUs (AMD EPYC).", "HSE06 single point (10 atoms, 32 k-points): 21 s on 16 vCPUs (Intel Xeon).", "HSE06 single point, 2 runs (30 atoms, 4 k-points, cell with vacuum): 7.5 to 13 min each on 16 vCPUs (AMD EPYC).", "HSE06 single point (60 atoms, 6 k-points, cell with vacuum): 95 min on 32 vCPUs (AMD EPYC).", "Together these used 84 vCPU-hours.", "These runs were for 6 cuts of its faces together."]}}